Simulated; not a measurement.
{"material": "amorphous SiO₂/largely crystalline HfO₂ with an oxide layer of 50% La and 50% Zr, at 3.6×10¹⁴ cations/cm²", "family": "thinner and thicker dipole layers between amorphous silica and largely crystalline hafnia", "design": {"dopant": "La", "codopant": "Zr", "share": 50, "cations": 4}, "added_cations_1e14_per_cm2": {"La": 1.81, "Zr": 1.81}, "method": "Learned potentials made this structure. NEP89 quenched the two films, and PET-MAD relaxed them, and then, with every mass set to 25 u, melted the middle of the stack at 5000 K, held it at 3200 K for 4.5 ps, cooled it to 1400 K in 9 ps and then to 100 K, and relaxed it. r²SCAN at 500 eV (PAW, Γ point, dipole correction) then relaxed it for up to 12 steps, towards 0.12 eV/Å. Atoms tagged 0 stayed where the potentials put them, and those tagged 2 moved as one body. The undoped stacks' and crystalline oxides' values were calculated beforehand in the DFT code, with the same PAW files. A threshold shift is the vacuum step of a blank, which is the same stack with a layer of HfO₂, less this stack's. The blank's layer has as many cations as this one. What HSE06 adds to the blank is taken from a blank with eight. No cell was tested for whether bonds still join the silica to the hafnia.", "check_against_measurements": "At this dose the method failed its check. With La, Al and Y, mean shifts from the blank were 0.165 V off, where predicting no shift gives 0.166, though the three came out in the measured order. From the stack with no layer, which wasn't the check's zero, they were 0.05 V off. The measured values were interpolated or scaled from other doses, and the other elements and quantities are unchecked at this one. Measured with La alone, in other stacks: −55 mV for each 10¹⁴/cm² (Suarez-Segovia et al., IEEE Electron Device Letters), and −0.35 V from a cap of unknown dose (Sato et al., VLSI Symposium 2008). No measured shift was compared for Zr.", "limits": "There is no silicon channel, gate metal or fixed charge, and the layer was put at the interface by hand. The potentials have no explicit long-range electrostatics. PET-MAD's energies favour large dipoles more than r²SCAN's do, so it probably exaggerates differences between layers. The slab's free faces can set its gap. The melt's height is fixed by an assumed volume for each oxide, which the added thickness mostly repeats.", "note": "This is one small glass. Its step scatters from glass to glass by 0.6 to 1.2 V, depending on the layer, so only the mean of many is a prediction. A state's shares are as the DFT code divides it among the atoms, and another division would give other shares.", "zero_of_the_shifts": "The blank only adds HfO₂ to HfO₂, which should shift nothing, yet its vacuum step lies 0.21 ± 0.05 V from that of the stack with no layer, for an unknown cause. So the zero of these shifts is unsure by about that much, and those from the blank were mostly more negative than the measured ones.", "threshold_shift_of_all_cells_V": {"mean": -0.257, "standard_error": 0.071, "cells": 127, "mean_from_the_stack_with_no_layer": -0.046}, "r2SCAN": {"vacuum_step_hafnia_less_silica_eV": -1.345, "slab_gap_eV": 4.174, "highest_filled_state_shares": {"Si": 0.02, "O": 0.94, "Hf": 0.0, "La": 0.02, "Zr": 0.01}, "lowest_empty_state_shares": {"Si": 0.0, "O": 0.38, "Hf": 0.59, "La": 0.01, "Zr": 0.02}, "threshold_shift_V": 0.113, "largest_force_left_eV_per_angstrom": 0.11, "dopants": {"La": {"effective_coordination_number": 4.52, "oxygen_bond_angstrom": 2.399, "share_of_its_oxygens_on_Si": 0.6, "share_of_its_oxygens_on_Hf": 0.5}, "Zr": {"effective_coordination_number": 5.19, "oxygen_bond_angstrom": 2.058, "share_of_its_oxygens_on_Si": 0.5, "share_of_its_oxygens_on_Hf": 0.6}}, "Si_O_Si_bridges": 43, "oxygens_on_one_Si": 10, "O_O_bonds": 0}, "structure_from_the_learned_potentials": {"cell_angstrom": [10.5, 10.5, 28.0], "elements": "Si Si O O Si O Si O Si Si O O O O O O Si O O Si O O Si O O O O O Si O O O O Si O O Si Si O O Si O Si Si O O Si Si O O O O O O Si O O O O O O O Si O O Si O Si Si O O Si O O O Hf Hf O Hf Hf O Hf Hf O O O O O O Hf O O O O O O O O O Hf Hf O O O Hf Hf O O O Hf O O O O Hf O Hf O O Hf Hf O Hf Hf Hf Hf O O O O O Hf O Hf O O O O O Hf O O O Hf La O Zr La O O Zr O O O O", "tags": "10101111000111100010000110110000000110011110001110101001110001100001000111221222111212212211122122212112111212222121112212112121112222112121112211111111111", "positions_angstrom": [[9.886, 4.903, 11.041], [3.743, 7.962, 6.205], [10.187, 7.919, 13.593], [6.683, 7.696, 8.1], [10.424, 6.801, 14.816], [1.306, 7.897, 9.477], [6.586, 9.584, 11.813], [2.722, 5.629, 9.28], [7.82, 4.75, 7.258], [2.595, 2.684, 7.535], [5.491, 1.182, 6.372], [1.928, 0.391, 13.112], [4.605, 5.79, 12.277], [6.571, 0.562, 12.492], [6.302, 9.771, 10.224], [7.615, 5.301, 8.777], [2.109, 6.927, 8.515], [10.08, 1.79, 8.371], [6.303, 6.765, 10.524], [6.416, 6.373, 8.985], [4.412, 10.348, 8.334], [3.906, 3.559, 7.854], [4.159, 0.345, 6.797], [7.928, 8.878, 12.351], [5.43, 8.482, 12.324], [9.396, 4.462, 7.095], [5.579, 3.169, 12.461], [4.632, 1.128, 10.886], [6.806, 7.455, 6.488], [1.114, 6.364, 7.383], [6.284, 1.548, 8.868], [2.072, 2.208, 8.971], [2.573, 7.153, 5.353], [4.028, 4.717, 8.975], [5.128, 5.672, 8.322], [0.009, 3.71, 10.075], [10.187, 7.746, 9.578], [6.64, 1.864, 7.303], [7.368, 5.939, 6.233], [3.002, 3.761, 12.536], [0.617, 1.013, 12.47], [8.472, 4.572, 11.742], [9.544, 8.87, 12.417], [9.496, 8.738, 6.56], [3.752, 9.564, 5.905], [1.523, 3.654, 6.861], [5.236, 1.526, 12.382], [0.546, 2.268, 9.594], [4.52, 4.05, 10.333], [0.493, 5.216, 5.165], [6.781, 6.646, 13.244], [6.892, 3.44, 7.025], [0.437, 5.089, 12.268], [9.544, 8.254, 8.121], [1.056, 6.641, 5.791], [9.823, 6.248, 10.055], [9.93, 8.7, 10.87], [0.576, 1.259, 10.872], [3.296, 7.754, 7.77], [2.926, 1.389, 6.644], [8.011, 1.134, 6.905], [9.902, 10.413, 12.856], [4.392, 4.208, 11.921], [10.473, 7.84, 5.608], [5.292, 7.533, 5.873], [9.605, 1.288, 6.877], [10.063, 10.273, 6.495], [5.343, 0.437, 9.568], [0.107, 3.94, 6.157], [7.954, 8.522, 6.018], [10.096, 2.412, 5.769], [5.789, 6.879, 12.023], [3.421, 0.945, 16.639], [7.864, 7.416, 17.916], [1.859, 4.079, 21.018], [8.579, 0.578, 22.4], [7.089, 2.457, 17.348], [4.577, 7.583, 20.824], [3.332, 0.58, 22.409], [5.993, 2.329, 21.299], [8.783, 10.25, 17.387], [1.507, 8.908, 17.366], [3.145, 0.083, 14.747], [9.83, 4.082, 20.813], [0.596, 2.384, 19.203], [9.828, 0.581, 20.817], [4.628, 2.333, 22.776], [5.759, 9.321, 19.133], [4.578, 0.584, 20.821], [0.746, 5.83, 21.299], [3.263, 2.239, 18.788], [4.206, 8.915, 14.783], [8.02, 2.325, 15.585], [9.827, 7.581, 20.814], [1.858, 7.582, 21.019], [8.556, 2.171, 18.704], [9.876, 2.332, 22.774], [7.436, 9.331, 22.823], [7.436, 5.826, 22.828], [7.116, 9.168, 17.429], [5.993, 9.33, 21.301], [4.396, 1.208, 13.671], [1.486, 9.702, 15.598], [2.185, 2.33, 22.835], [6.739, 5.89, 17.396], [9.964, 0.676, 18.731], [2.891, 4.434, 17.527], [2.186, 9.33, 22.834], [2.609, 7.194, 17.753], [3.33, 7.58, 22.411], [7.108, 0.58, 21.008], [4.578, 4.087, 20.824], [1.858, 0.58, 21.021], [7.255, 9.042, 15.407], [0.745, 2.33, 21.303], [5.77, 2.33, 19.185], [5.859, 7.822, 14.829], [5.353, 5.873, 19.009], [9.877, 9.326, 22.774], [8.582, 7.576, 22.4], [9.758, 3.953, 18.731], [7.435, 2.327, 22.822], [4.492, 0.64, 18.485], [4.334, 7.802, 18.701], [0.744, 9.329, 21.302], [1.972, 2.443, 17.12], [7.108, 4.08, 21.009], [6.289, 5.932, 15.505], [5.42, 7.8, 17.012], [6.125, 0.63, 17.264], [7.105, 7.578, 21.016], [3.33, 4.08, 22.41], [9.877, 5.827, 22.771], [8.581, 4.077, 22.398], [3.233, 9.502, 18.455], [0.532, 9.452, 19.039], [4.628, 5.831, 22.785], [9.154, 5.842, 14.888], [2.185, 5.83, 22.83], [4.433, 3.9, 18.73], [0.473, 5.622, 18.999], [0.33, 3.88, 17.023], [4.63, 9.332, 22.78], [5.991, 5.828, 21.307], [7.721, 4.49, 13.865], [5.66, 3.888, 17.16], [1.331, 5.656, 17.147], [9.502, 0.607, 15.255], [0.28, 7.438, 16.343], [2.077, 2.847, 15.205], [1.409, 3.968, 13.653], [1.245, 5.754, 14.848], [0.114, 2.33, 13.317], [8.091, 4.474, 17.76], [0.5, 1.04, 17.036]]}, "structure_after_r2SCAN": {"cell_angstrom": [10.5, 10.5, 28.0], "elements": "Si Si O O Si O Si O Si Si O O O O O O Si O O Si O O Si O O O O O Si O O O O Si O O Si Si O O Si O Si Si O O Si Si O O O O O O Si O O O O O O O Si O O Si O Si Si O O Si O O O Hf Hf O Hf Hf O Hf Hf O O O O O O Hf O O O O O O O O O Hf Hf O O O Hf Hf O O O Hf O O O O Hf O Hf O O Hf Hf O Hf Hf Hf Hf O O O O O Hf O Hf O O O O O Hf O O O Hf La O Zr La O O Zr O O O O", "tags": "10101111000111100010000110110000000110011110001110101001110001100001000111221222111212212211122122212112111212222121112212112121112222112121112211111111111", "positions_angstrom": [[9.779, 4.9, 10.963], [3.743, 7.962, 6.205], [10.023, 7.924, 13.487], [6.683, 7.696, 8.1], [10.209, 6.819, 14.698], [1.293, 7.876, 9.494], [6.462, 9.61, 11.812], [2.723, 5.63, 9.277], [7.82, 4.75, 7.258], [2.595, 2.684, 7.535], [5.491, 1.182, 6.372], [1.792, 0.439, 12.976], [4.507, 5.811, 12.229], [6.44, 0.576, 12.518], [6.232, 9.793, 10.226], [7.615, 5.301, 8.777], [2.109, 6.927, 8.515], [10.08, 1.79, 8.371], [6.266, 6.799, 10.505], [6.416, 6.373, 8.985], [4.412, 10.348, 8.334], [3.906, 3.559, 7.854], [4.159, 0.345, 6.797], [7.812, 8.901, 12.288], [5.294, 8.499, 12.294], [9.396, 4.462, 7.095], [5.433, 3.181, 12.486], [4.56, 1.159, 10.864], [6.806, 7.455, 6.488], [1.114, 6.364, 7.383], [6.284, 1.548, 8.868], [2.072, 2.208, 8.971], [2.573, 7.153, 5.353], [4.028, 4.717, 8.975], [5.128, 5.672, 8.322], [0.007, 3.749, 10.02], [10.17, 7.746, 9.56], [6.64, 1.864, 7.303], [7.368, 5.939, 6.233], [2.852, 3.799, 12.469], [0.454, 1.054, 12.406], [8.348, 4.524, 11.592], [9.421, 8.897, 12.329], [9.496, 8.738, 6.56], [3.752, 9.564, 5.905], [1.523, 3.654, 6.861], [5.097, 1.536, 12.388], [0.536, 2.299, 9.568], [4.495, 4.039, 10.332], [0.493, 5.216, 5.165], [6.688, 6.694, 13.179], [6.892, 3.44, 7.025], [0.265, 5.126, 12.233], [9.544, 8.254, 8.121], [1.056, 6.641, 5.791], [9.764, 6.261, 10.017], [9.848, 8.733, 10.802], [0.464, 1.279, 10.817], [3.296, 7.754, 7.77], [2.926, 1.389, 6.644], [8.011, 1.134, 6.905], [9.762, 10.437, 12.778], [4.27, 4.222, 11.904], [10.473, 7.84, 5.608], [5.292, 7.533, 5.873], [9.605, 1.288, 6.877], [10.063, 10.273, 6.495], [5.306, 0.468, 9.565], [0.107, 3.94, 6.157], [7.954, 8.522, 6.018], [10.096, 2.412, 5.769], [5.692, 6.9, 11.971], [3.079, 0.982, 16.543], [7.491, 7.481, 17.775], [1.45, 4.144, 20.847], [8.17, 0.643, 22.228], [6.712, 2.527, 17.173], [4.168, 7.649, 20.653], [2.923, 0.645, 22.238], [5.584, 2.394, 21.128], [8.424, 10.29, 17.23], [1.167, 8.978, 17.224], [2.884, 0.11, 14.65], [9.421, 4.147, 20.642], [0.224, 2.438, 19.031], [9.42, 0.646, 20.646], [4.219, 2.398, 22.604], [5.391, 9.383, 18.965], [4.169, 0.649, 20.65], [0.337, 5.895, 21.128], [2.907, 2.294, 18.663], [3.877, 8.922, 14.644], [7.683, 2.404, 15.416], [9.418, 7.646, 20.643], [1.449, 7.647, 20.848], [8.193, 2.224, 18.504], [9.467, 2.398, 22.602], [7.027, 9.396, 22.652], [7.027, 5.891, 22.657], [6.75, 9.222, 17.262], [5.584, 9.395, 21.13], [4.237, 1.221, 13.66], [1.187, 9.754, 15.45], [1.777, 2.395, 22.664], [6.38, 5.947, 17.246], [9.595, 0.731, 18.56], [2.524, 4.476, 17.406], [1.778, 9.396, 22.663], [2.264, 7.249, 17.629], [2.922, 7.645, 22.24], [6.699, 0.645, 20.837], [4.169, 4.152, 20.653], [1.449, 0.645, 20.85], [6.903, 9.102, 15.251], [0.336, 2.395, 21.132], [5.412, 2.399, 19.018], [5.542, 7.847, 14.684], [4.999, 5.93, 18.863], [9.468, 9.391, 22.603], [8.173, 7.642, 22.229], [9.386, 4.004, 18.554], [7.026, 2.393, 22.651], [4.138, 0.695, 18.335], [3.982, 7.853, 18.532], [0.336, 9.394, 21.131], [1.622, 2.483, 17.022], [6.699, 4.145, 20.838], [5.976, 5.957, 15.356], [5.062, 7.837, 16.837], [5.775, 0.692, 17.104], [6.696, 7.643, 20.844], [2.922, 4.145, 22.239], [9.468, 5.892, 22.6], [8.172, 4.142, 22.227], [2.878, 9.552, 18.308], [0.165, 9.521, 18.887], [4.219, 5.896, 22.614], [8.968, 5.833, 14.778], [1.776, 5.896, 22.659], [4.078, 3.963, 18.567], [0.087, 5.675, 18.854], [-0.021, 3.935, 16.865], [4.221, 9.398, 22.609], [5.582, 5.893, 21.136], [7.541, 4.491, 13.728], [5.286, 3.949, 16.992], [0.993, 5.716, 17.038], [9.117, 0.651, 15.098], [-0.024, 7.492, 16.216], [1.843, 2.867, 15.114], [1.241, 4.013, 13.587], [1.048, 5.802, 14.77], [-0.07, 2.363, 13.239], [7.722, 4.526, 17.597], [0.14, 1.081, 16.868]]}, "run_times": ["melt and quench of 2 cells with the learned potential PET-MAD, 64 runs (155 atoms): 3,767 to 5,596 s each on 4 vCPUs (AMD EPYC, Intel Xeon).", "r²SCAN relaxation, 128 runs (155 atoms): 109 to 782 s each on 16 vCPUs (AMD EPYC, Intel Xeon).", "HSE06 single point, 3 runs (155 atoms): 532 to 714 s each on 16 vCPUs (AMD EPYC, Intel Xeon)."]}